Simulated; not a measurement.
{"material": "amorphous SiO₂/largely crystalline HfO₂ with an oxide layer of 50% In and 50% La, at 10.9×10¹⁴ cations/cm²", "family": "thinner and thicker dipole layers between amorphous silica and largely crystalline hafnia", "design": {"dopant": "In", "codopant": "La", "share": 50, "cations": 12}, "added_cations_1e14_per_cm2": {"In": 5.44, "La": 5.44}, "method": "Learned potentials made this structure. NEP89 quenched the two films, and PET-MAD relaxed them, and then, with every mass set to 25 u, melted the middle of the stack at 5000 K, held it at 3200 K for 4.5 ps, cooled it to 1400 K in 9 ps and then to 100 K, and relaxed it. r²SCAN at 500 eV (PAW, Γ point, dipole correction) then relaxed it for up to 12 steps, towards 0.12 eV/Å. Atoms tagged 0 stayed where the potentials put them, and those tagged 2 moved as one body. The undoped stacks' and crystalline oxides' values were calculated beforehand in the DFT code, with the same PAW files. A threshold shift is the vacuum step of a blank, which is the same stack with a layer of HfO₂, less this stack's. The blank's layer has as many cations as this one. What HSE06 adds to the blank is taken from a blank with eight. No cell was tested for whether bonds still join the silica to the hafnia.", "check_against_measurements": "At this dose the method failed its check. With La, Al and Y, mean shifts from the blank were 0.37 V off, where predicting no shift gives 0.29, though the three came out in the measured order. From the stack with no layer, which wasn't the check's zero, they were 0.20 V off. The measured values were interpolated or scaled from other doses, and the other elements and quantities are unchecked at this one. No measured shift was compared for In. Measured with La alone, in other stacks: −55 mV for each 10¹⁴/cm² (Suarez-Segovia et al., IEEE Electron Device Letters), and −0.35 V from a cap of unknown dose (Sato et al., VLSI Symposium 2008).", "limits": "There is no silicon channel, gate metal or fixed charge, and the layer was put at the interface by hand. The potentials have no explicit long-range electrostatics. PET-MAD's energies favour large dipoles more than r²SCAN's do, so it probably exaggerates differences between layers. The slab's free faces can set its gap. The melt's height is fixed by an assumed volume for each oxide, which the added thickness mostly repeats.", "note": "This is one small glass. Its step scatters from glass to glass by 0.6 to 1.2 V, depending on the layer, so only the mean of many is a prediction. A state's shares are as the DFT code divides it among the atoms, and another division would give other shares.", "zero_of_the_shifts": "The blank only adds HfO₂ to HfO₂, which should shift nothing, yet its vacuum step lies 0.41 ± 0.05 V from that of the stack with no layer, for an unknown cause. So the zero of these shifts is unsure by about that much, and those from the blank were mostly more negative than the measured ones.", "threshold_shift_of_all_cells_V": {"mean": -0.712, "standard_error": 0.066, "cells": 126, "mean_from_the_stack_with_no_layer": -0.309}, "r2SCAN": {"vacuum_step_hafnia_less_silica_eV": -1.888, "slab_gap_eV": 3.298, "highest_filled_state_shares": {"O": 0.95, "Si": 0.0, "Hf": 0.04, "In": 0.0, "La": 0.0}, "lowest_empty_state_shares": {"O": 0.56, "Si": 0.02, "Hf": 0.06, "In": 0.33, "La": 0.03}, "threshold_shift_V": 0.033, "largest_force_left_eV_per_angstrom": 0.049, "dopants": {"In": {"effective_coordination_number": 4.55, "oxygen_bond_angstrom": 2.112, "share_of_its_oxygens_on_Si": 0.36, "share_of_its_oxygens_on_Hf": 0.59}, "La": {"effective_coordination_number": 6.29, "oxygen_bond_angstrom": 2.486, "share_of_its_oxygens_on_Si": 0.27, "share_of_its_oxygens_on_Hf": 0.7}}, "Si_O_Si_bridges": 42, "oxygens_on_one_Si": 12, "O_O_bonds": 0}, "structure_from_the_learned_potentials": {"cell_angstrom": [10.5, 10.5, 31.0], "elements": "O O Si O O Si O Si Si O O O Si O O O O O O O O O O Si O O O O O Si Si O Si Si O O O O Si O O O O Si Si O Si Si Si O O Si Si O Si O O O Si O O O Si O Si O O Si O O O Si O O Hf O O O Hf O Hf O O O O O O Hf O O Hf O O O O O Hf O Hf O Hf O Hf O Hf Hf O Hf Hf Hf O Hf O O Hf O O Hf O Hf O Hf O O O O O O O O Hf Hf O Hf O O O O Hf O Hf O O O O O In In O O O O O La O La In O O La La La O O O In O In O O In O La O", "tags": "101110010000011110111100011001100101111000100010100000101101001000011010121221211211122112111121122211222212222121212122112212211112111222211212111111111111111111111111111111", "positions_angstrom": [[6.369, 7.202, 11.395], [4.267, 9.809, 9.002], [6.88, 1.447, 13.079], [10.311, 4.126, 17.567], [2.636, 0.205, 12.873], [1.011, 0.326, 6.955], [6.202, 9.382, 7.082], [8.933, 9.579, 12.995], [4.406, 6.244, 7.424], [1.91, 1.123, 5.853], [3.037, 5.492, 7.814], [6.726, 3.792, 5.394], [10.164, 8.204, 6.842], [1.16, 6.68, 10.313], [2.058, 3.066, 16.462], [5.293, 0.942, 13.018], [1.308, 5.448, 12.664], [7.624, 4.59, 7.812], [1.936, 9.653, 10.629], [5.874, 0.852, 16.015], [0.148, 3.059, 14.157], [0.012, 10.142, 12.687], [8.337, 10.475, 8.072], [10.288, 6.881, 9.384], [7.386, 8.302, 9.121], [2.233, 3.867, 9.649], [3.148, 1.36, 9.957], [5.408, 3.419, 7.676], [9.9, 5.67, 8.378], [1.982, 6.66, 11.782], [5.121, 6.992, 12.522], [10.489, 1.35, 7.66], [3.357, 1.663, 6.38], [2.423, 2.598, 10.681], [8.288, 2.269, 6.74], [0.98, 2.25, 11.26], [3.428, 2.718, 12.025], [0.322, 7.307, 16.464], [7.694, 7.85, 10.668], [9.252, 4.658, 5.89], [2.946, 2.609, 7.661], [0.332, 9.541, 6.229], [7.934, 0.283, 13.557], [2.288, 4.052, 7.99], [7.985, 3.82, 6.422], [8.599, 2.178, 9.376], [7.884, 2.97, 10.604], [4.647, 9.438, 7.461], [2.817, 10.374, 9.483], [0.233, 6.815, 6.207], [1.908, 10.267, 8.179], [6.268, 4.406, 8.665], [8.918, 1.454, 7.979], [4.84, 5.424, 6.058], [3.728, 1.492, 13.045], [10.433, 8.205, 8.456], [1.634, 8.072, 12.57], [6.559, 3.793, 10.098], [7.622, 9.087, 7.736], [9.038, 6.932, 10.454], [4.16, 0.255, 6.608], [5.475, 5.844, 8.632], [1.532, 9.64, 12.196], [4.175, 7.852, 7.214], [10.364, 5.351, 6.846], [8.543, 8.26, 6.683], [1.026, 4.237, 6.988], [1.76, 7.934, 15.94], [3.648, 6.599, 11.754], [4.233, 2.712, 5.464], [7.266, 1.84, 11.584], [5.255, 3.833, 6.079], [5.457, 4.226, 21.731], [6.587, 0.735, 25.546], [9.488, 2.49, 21.316], [6.59, 4.234, 25.556], [1.336, 0.733, 25.546], [10.495, 7.792, 22.002], [2.631, 9.475, 25.177], [4.89, 8.345, 13.395], [4.22, 6.122, 16.23], [9.357, 2.483, 23.786], [8.08, 1.052, 21.708], [2.529, 0.035, 20.468], [0.125, 4.061, 21.95], [9.028, 7.735, 25.598], [6.635, 5.981, 23.594], [9.601, 0.152, 18.33], [0.335, 0.845, 21.969], [6.632, 9.484, 23.588], [4.114, 4.617, 19.498], [1.041, 0.756, 17.724], [5.052, 3.015, 18.686], [5.153, 7.644, 21.977], [6.636, 2.491, 23.592], [0.514, 6.033, 19.755], [2.66, 9.862, 18.393], [1.384, 5.979, 23.594], [2.634, 2.478, 25.18], [6.588, 7.736, 25.547], [7.902, 9.441, 21.658], [9.336, 9.688, 20.298], [7.883, 9.481, 25.172], [4.104, 9.477, 23.786], [10.47, 0.732, 24.072], [7.884, 2.481, 25.176], [7.771, 1.077, 18.32], [7.884, 5.982, 25.179], [2.632, 5.976, 25.181], [10.469, 7.732, 24.073], [3.777, 7.729, 25.604], [1.118, 2.766, 18.204], [3.782, 4.227, 25.606], [2.801, 8.237, 17.16], [5.218, 7.729, 24.076], [7.702, 7.468, 21.006], [4.106, 5.979, 23.793], [7.618, 1.657, 16.325], [1.335, 7.728, 25.549], [10.472, 4.232, 24.076], [5.593, 7.542, 16.498], [6.312, 6.076, 21.474], [9.028, 0.729, 25.597], [9.355, 9.483, 23.781], [8.085, 3.593, 20.271], [3.776, 0.724, 25.599], [1.386, 2.488, 23.593], [2.538, 3.074, 19.487], [5.67, 6.0, 19.584], [10.203, 1.918, 19.54], [1.448, 6.208, 21.433], [5.223, 4.231, 24.08], [3.575, 0.542, 17.164], [0.812, 9.449, 21.162], [8.651, 5.626, 15.069], [4.108, 2.481, 23.793], [1.382, 9.48, 23.59], [9.031, 4.23, 25.6], [5.217, 0.729, 24.074], [2.453, 8.056, 21.287], [4.2, 9.331, 21.189], [1.339, 4.231, 25.554], [9.44, 0.848, 16.305], [9.356, 5.982, 23.79], [6.329, 9.786, 20.569], [4.32, 9.029, 19.242], [6.843, 4.632, 14.744], [8.413, 4.397, 18.375], [2.959, 4.993, 21.122], [7.119, 2.59, 14.223], [3.461, 1.748, 14.614], [7.478, 3.561, 16.742], [0.801, 9.082, 19.058], [4.498, 9.655, 15.147], [1.764, 9.308, 15.126], [1.042, 1.102, 15.108], [8.672, 7.521, 15.884], [8.762, 8.88, 17.592], [8.312, 6.424, 18.007], [0.56, 4.878, 15.382], [2.611, 2.227, 21.627], [6.527, 8.087, 18.663], [8.799, 3.994, 11.402], [4.975, 4.332, 15.826], [2.497, 6.615, 15.248], [10.124, 7.376, 18.586], [5.543, 5.834, 13.607], [4.276, 2.447, 16.593], [8.244, 9.075, 11.616], [3.442, 5.514, 17.902], [0.11, 3.809, 12.208], [9.038, 8.534, 14.185], [6.316, 1.866, 20.354], [4.63, 0.748, 21.925]]}, "structure_after_r2SCAN": {"cell_angstrom": [10.5, 10.5, 31.0], "elements": "O O Si O O Si O Si Si O O O Si O O O O O O O O O O Si O O O O O Si Si O Si Si O O O O Si O O O O Si Si O Si Si Si O O Si Si O Si O O O Si O O O Si O Si O O Si O O O Si O O Hf O O O Hf O Hf O O O O O O Hf O O Hf O O O O O Hf O Hf O Hf O Hf O Hf Hf O Hf Hf Hf O Hf O O Hf O O Hf O Hf O Hf O O O O O O O O Hf Hf O Hf O O O O Hf O Hf O O O O O In In O O O O O La O La In O O La La La O O O In O In O O In O La O", "tags": "101110010000011110111100011001100101111000100010100000101101001000011010121221211211122112111121122211222212222121212122112212211112111222211212111111111111111111111111111111", "positions_angstrom": [[6.379, 7.194, 11.36], [4.267, 9.809, 9.002], [6.847, 1.402, 12.944], [10.314, 4.26, 17.281], [2.628, 0.247, 12.737], [1.011, 0.326, 6.955], [6.202, 9.382, 7.082], [8.937, 9.611, 12.88], [4.406, 6.244, 7.424], [1.91, 1.123, 5.853], [3.037, 5.492, 7.814], [6.726, 3.792, 5.394], [10.164, 8.204, 6.842], [1.172, 6.668, 10.249], [2.057, 3.218, 16.175], [5.266, 0.916, 12.872], [1.32, 5.439, 12.561], [7.624, 4.59, 7.812], [1.942, 9.61, 10.584], [5.903, 0.865, 15.815], [0.064, 3.152, 13.997], [-0.004, 10.183, 12.553], [8.337, 10.475, 8.072], [10.288, 6.881, 9.384], [7.386, 8.302, 9.121], [2.201, 3.88, 9.633], [3.137, 1.357, 9.941], [5.408, 3.419, 7.676], [9.9, 5.67, 8.378], [1.979, 6.672, 11.705], [5.072, 7.077, 12.403], [10.489, 1.35, 7.66], [3.357, 1.663, 6.38], [2.401, 2.601, 10.637], [8.288, 2.269, 6.74], [0.958, 2.241, 11.208], [3.423, 2.775, 11.945], [0.341, 7.409, 16.225], [7.703, 7.849, 10.643], [9.252, 4.658, 5.89], [2.946, 2.609, 7.661], [0.332, 9.541, 6.229], [7.914, 0.28, 13.469], [2.288, 4.052, 7.99], [7.985, 3.82, 6.422], [8.599, 2.178, 9.376], [7.836, 2.944, 10.573], [4.647, 9.438, 7.461], [2.818, 10.367, 9.472], [0.233, 6.815, 6.207], [1.908, 10.267, 8.179], [6.268, 4.406, 8.665], [8.918, 1.454, 7.979], [4.84, 5.424, 6.058], [3.726, 1.508, 12.907], [10.433, 8.205, 8.456], [1.589, 8.062, 12.495], [6.513, 3.777, 10.093], [7.622, 9.087, 7.736], [9.049, 6.926, 10.462], [4.16, 0.255, 6.608], [5.475, 5.844, 8.632], [1.52, 9.639, 12.145], [4.175, 7.852, 7.214], [10.364, 5.351, 6.846], [8.543, 8.26, 6.683], [1.026, 4.237, 6.988], [1.75, 8.054, 15.656], [3.636, 6.618, 11.644], [4.233, 2.712, 5.464], [7.226, 1.74, 11.443], [5.255, 3.833, 6.079], [5.468, 4.411, 21.49], [6.58, 0.934, 25.197], [9.481, 2.673, 21.0], [6.583, 4.433, 25.207], [1.329, 0.932, 25.197], [10.487, 7.971, 21.663], [2.625, 9.674, 24.828], [4.8, 8.436, 13.216], [4.37, 6.232, 15.616], [9.35, 2.681, 23.438], [8.071, 1.234, 21.391], [2.525, 0.225, 20.162], [0.143, 4.256, 21.606], [9.022, 7.933, 25.249], [6.628, 6.18, 23.245], [9.602, 0.291, 18.06], [0.337, 1.048, 21.641], [6.625, 9.683, 23.24], [4.084, 4.863, 19.015], [1.04, 0.89, 17.426], [5.057, 3.223, 18.368], [5.165, 7.83, 21.631], [6.629, 2.69, 23.243], [0.503, 6.198, 19.424], [2.635, 10.009, 18.117], [1.377, 6.178, 23.245], [2.627, 2.677, 24.831], [6.581, 7.935, 25.198], [7.865, 9.629, 21.321], [9.343, 9.888, 20.028], [7.876, 9.68, 24.823], [4.097, 9.676, 23.438], [10.463, 0.931, 23.723], [7.878, 2.679, 24.827], [7.774, 1.23, 18.079], [7.877, 6.18, 24.83], [2.626, 6.175, 24.832], [10.462, 7.93, 23.724], [3.77, 7.927, 25.255], [1.114, 2.902, 17.899], [3.775, 4.426, 25.257], [2.828, 8.464, 16.814], [5.211, 7.928, 23.727], [7.685, 7.655, 20.636], [4.1, 6.178, 23.444], [7.614, 1.725, 16.079], [1.329, 7.927, 25.2], [10.466, 4.431, 23.728], [5.693, 7.661, 16.122], [6.312, 6.235, 21.136], [9.022, 0.928, 25.248], [9.348, 9.682, 23.432], [8.083, 3.781, 19.979], [3.77, 0.922, 25.25], [1.38, 2.687, 23.244], [2.535, 3.298, 19.15], [5.679, 6.155, 19.25], [10.202, 2.086, 19.236], [1.45, 6.394, 21.088], [5.216, 4.43, 23.731], [3.607, 0.732, 17.001], [0.807, 9.644, 20.868], [8.676, 5.678, 14.767], [4.102, 2.68, 23.444], [1.375, 9.678, 23.241], [9.025, 4.429, 25.251], [5.211, 0.928, 23.725], [2.448, 8.252, 20.985], [4.195, 9.513, 20.874], [1.332, 4.43, 25.206], [9.424, 0.93, 16.053], [9.35, 6.18, 23.441], [6.314, 9.988, 20.219], [4.284, 9.135, 18.951], [6.926, 4.634, 14.516], [8.423, 4.523, 18.066], [3.008, 5.294, 20.685], [7.093, 2.603, 14.01], [3.471, 1.772, 14.465], [7.5, 3.647, 16.462], [0.784, 9.239, 18.77], [4.451, 9.774, 15.002], [1.674, 9.424, 14.831], [1.003, 1.224, 14.859], [8.578, 7.534, 15.681], [8.721, 9.018, 17.371], [8.282, 6.542, 17.676], [0.603, 5.021, 15.134], [2.628, 2.44, 21.276], [6.478, 8.245, 18.341], [8.693, 3.982, 11.417], [5.03, 4.351, 15.49], [2.52, 6.779, 14.924], [10.073, 7.549, 18.316], [5.448, 5.978, 13.593], [4.264, 2.597, 16.351], [8.224, 9.12, 11.517], [3.565, 5.686, 17.354], [0.069, 3.848, 12.055], [9.067, 8.536, 14.026], [6.307, 2.057, 20.036], [4.628, 0.953, 21.59]]}, "run_times": ["melt and quench of 2 cells with the learned potential PET-MAD, 64 runs (174 atoms): 2,218 to 4,965 s each on 4 vCPUs (AMD EPYC, Intel Xeon).", "r²SCAN relaxation, 128 runs (174 atoms): 149 to 1,180 s each on 16 vCPUs (AMD EPYC, Intel Xeon).", "HSE06 single point, 4 runs (174 atoms): 470 to 795 s each on 16 vCPUs (AMD EPYC, Intel Xeon)."]}